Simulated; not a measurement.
{"material": "anatase TiO₂ with 4 Al for Ti and 4 Ta for Ti in 8 formula units, in the lowest arrangement found, stress-free", "wanted": "its permittivity, soft modes and gap, as a capacitor's dielectric", "series": ["anatase TiO₂ with 4 Al for Ti in 8 formula units, made neutral, in the lowest arrangement found, stress-free: what makes it neutral changes", "anatase TiO₂ with 4 Al for Ti and 4 M for Ti in 8 formula units, in the lowest arrangement found, stress-free: M changes", "anatase TiO₂ with n times 1 Al for Ti and 1 Ta for Ti, in the lowest arrangement found, stress-free: the share changes", "anatase TiO₂ with 4 M for Ti and 4 Ta for Ti in 8 formula units, in the lowest arrangement found, stress-free: M changes"], "method": "Plane-wave PAW DFT in VASP 6.6.1 (a patched build, r10), at 0 K and without spin, in a neutral periodic cell, Al₄Ta₄O₁₆. It has a cutoff of 600 eV, mostly the GW potentials, a correction for Pulay stress, and 8 k-points, moved a quarter of a step off Γ. The learned potential PET-MAD relaxed all 6 distinct arrangements of the added and missing atoms. It then searched for distortions from 190 shaken starts, and PBEsol relaxed its lowest 2 minima and went on from the lowest. The arrangements had two searches, of which the second and longer favoured symmetric ones, and replaced the first only if PBEsol put it 3 meV per formula unit lower. As the cell repeats, its added Al and Ta atoms form an endless network of sites under 4 Å apart. Each functional relaxed the atoms and the lattice itself, and went on downhill wherever a vibration at Γ was unstable, alone or with a strain, whose stiffness was taken from the learned potential. So only distortions with this cell's period were tried. Force constants are by central differences: along all 69 directions in PBEsol, and along the soft and polar ones (11 in r²SCAN+rVV10 and 11 in the LDA) in the others, with PBEsol's between the rest. Optical permittivities and Born charges are by perturbation theory, which VASP doesn't have for meta-GGAs. So each permittivity that is labelled r²SCAN+rVV10 has that functional's structure and forces, but PBEsol's optical part and Born charges on that structure. For fields of 1 MV/cm, the atoms are relaxed at fixed strain under the field's forces on their zero-field Born charges, with the symmetry that the field leaves. Gaps are on a finer mesh through Γ. A hybrid's is for the r²SCAN+rVV10 structure, as PBEsol's gap there plus the hybrid's change from it on a coarse mesh. The dielectric-dependent hybrid is PBE0 with its share of exact exchange set to 1 over PBEsol's mean optical permittivity there.", "definitions": "Permittivities are relative and at fixed strain, for one domain with classical ions at 0 K, and have no part from moving walls, hopping defects or carriers. a, b and c are the conventional axes of the ideal anatase structure, as this cell deforms them. Where it shears them, values along a, b and c are along the three perpendicular directions that lie nearest to them. A mean is a third of the trace. A numerical range is for every force constant being 0.1 eV/Å² stiffer or softer, and a permittivity is given as over a value where a direction that carries a dipole is too flat to resolve. The permittivity between two fields is the change in electric displacement over the change in field, each applied to the relaxed cell. An axis's soft mode is the lowest transverse vibration that gives at least a tenth of the ions' permittivity along it, or else the one that gives most. Where several give about a tenth, a slight change in the forces can change which that is. A negative frequency is an imaginary one. A polar distortion is one that allows a polarisation which the ions on their ideal sites wouldn't, and may be only a dopant's off-centring. Shifts are from the nearest ideal sites, less the anions' mean shift. Their polarisation has no part from the electrons, and includes that of the atoms that move around a dopant or vacancy, which isn't ferroelectricity. Space groups hold within 0.012 Å, and coordinations are Hoppe's effective ones. A cell's framework is the bonds of the cations on Ti's sites, up to 1.3 times each one's mean length. The cell counts as its phase while it keeps most of the ideal framework's bonds, gains few others, and keeps roughly its shape, so it may be tilted, distorted, or rebuilt around a dopant.", "known_errors": ["Against measurements, where the first method is judged by marks that were set beforehand. In these checks alone, a cell with any polar distortion counts as having a 1/ε of 0, since none of the measured crystals is ferroelectric.", "1/ε of rutile, anatase, SnO₂ and GeO₂ at room temperature, in r²SCAN+rVV10, PBEsol and the LDA: 7 values are off by a mean 27%, 31% and 21%, or with signs −23%, −31% and −19% (mark 20%). That misses.", "1/ε of rutile, titanates and BaZrO₃ under 50 K, in r²SCAN+rVV10, PBEsol and the LDA: 6 values are off by a mean 32%, 49% and 31%, or with signs −27%, −49% and −2.7% (mark 20%). That misses.", "1/ε between undoped oxides or their axes, in r²SCAN+rVV10, PBEsol and the LDA: 20 changes are off by 23%, 24% and 26% of their mean size (mark 50%); the sign is right in 20, 20 and 20 of 20 (mark 80%). That passes. Scored again afterwards, with each polar cell's own permittivity: 20 changes are off by 24%, 26% and 26% of their mean size; the sign is right in 20, 19 and 20 of 20.", "1/ε with doping or alloying, in rutile, perovskites and MgO, where Al in rutile has only a sign, in r²SCAN+rVV10, PBEsol and the LDA: 7 changes are off by 132%, 122% and 136% of their mean size (mark 50%); the sign is right in 8, 5 and 7 of 10 (mark 80%). That misses. Scored again afterwards, with each polar cell's own permittivity: 7 changes are off by 62%, 72% and 63% of their mean size; the sign is right in 8, 6 and 7 of 10.", "SrTiO₃'s permittivity between ±1 MV/cm at room temperature, from a fit that is probably extrapolated, and which of two directions in rutile a field lowers more, in r²SCAN+rVV10, PBEsol and the LDA: 1 value is off by 39%, 54% and 17%, or with signs 39%, 54% and 17% (mark 30%); the sign is right in 1, 1 and 1 of 1 (mark 100%). That misses.", "Undoped oxides' soft modes at room temperature, in r²SCAN+rVV10, PBEsol and the LDA: 11 values are off by a mean 17%, 27% and 15%, or with signs −14%, −27% and −9% (mark 15%). That misses.", "Undoped oxides' lattice constants at room temperature, in r²SCAN+rVV10, PBEsol and the LDA: 12 values are off by a mean 0.2%, 0.3% and 1.2%, or with signs −0.2%, −0.3% and −1.2% (mark 0.5%). That passes.", "Undoped oxides' optical permittivity, which for the first method is PBEsol's on its structure, in r²SCAN+rVV10, PBEsol and the LDA: 7 values are off by a mean 15%, 16% and 15%, or with signs 15%, 16% and 15% (mark 10%). That misses.", "Undoped oxides' gaps, mostly optical ones, in HSE06, the dielectric-dependent hybrid, r²SCAN+rVV10, PBEsol and the LDA: 18 values are off by a mean 8%, 6%, 29%, 42% and 40%, or with signs −2.6%, 3.0%, −29%, −42% and −40% (mark 10%); 11 changes are off by 38%, 20%, 38%, 48% and 43% of their mean size (mark 50%); the sign is right in 10, 11, 10, 9 and 10 of 11 (mark 80%). That passes.", "A ferroelectric cell's permittivity is that of one frozen domain. So a dopant or strain that makes it more polar can lower it here, and yet raise it at room temperature, by bringing the Curie point nearer. No such permittivity has a check against measurements.", "A finer k-mesh moved a soft mode's force constant by up to 0.1 eV/Å² in rutile, anatase and SrTiO₃, which is about 3% of a permittivity of 100, and 30% of one of 1,000. Equivalent axes can differ by as much. Four cases were repeated whole on finer meshes, which moved their gaps by under 1%.", "In the first 63 repeats in Quantum ESPRESSO, with other potentials, PBEsol's 1/ε differed by a median 3%. Soft crystals differed more: KTaO₃'s permittivity was about 330 here and 2,500 there, and BaO's 109 and 75.", "A doped cell is one arrangement, and not an average over them. So the arrangement, and the cell's shape, can decide the sign of a change, and of a trend with the share.", "The learned potential slightly favours polar forms. Of the first 135 cells that were searched again from another seed, two ended lower, by 1 and 4 meV per formula unit. "], "static_permittivity_along_a_b_c": {"r²SCAN+rVV10": [12.5, 12.5, 14.5], "PBEsol": [13.0, 13.0, 14.7], "LDA": [12.4, 12.4, 14.4]}, "mean_static_permittivity": {"r²SCAN+rVV10": 13.2, "PBEsol": 13.6, "LDA": 13.1}, "principal_static_permittivities": {"r²SCAN+rVV10": [12.0, 12.9, 14.5], "PBEsol": [12.5, 13.5, 14.7], "LDA": [12.0, 12.9, 14.4]}, "optical_permittivity_along_a_b_c": {"PBEsol on the r²SCAN+rVV10 structure": [4.05, 4.05, 4.18], "PBEsol": [4.04, 4.04, 4.17], "LDA": [4.05, 4.05, 4.18]}, "along c (the most polarisable axis in PBEsol)": {"static_permittivity's_numerical_range": {"r²SCAN+rVV10": [14.4, 14.6], "PBEsol": [14.6, 14.8], "LDA": [14.4, 14.5]}, "permittivity_between_fields_of_±1_MV_per_cm": {"r²SCAN+rVV10": 14.5, "PBEsol": 14.7, "LDA": 14.4}, "polarisation_gained_in_each_field_uC_per_cm2": {"r²SCAN+rVV10": [1.2, 1.2], "PBEsol": [1.21, 1.21], "LDA": [1.19, 1.19]}, "energy_stored_in_each_field_J_per_cm3": {"r²SCAN+rVV10": [0.6, 0.6], "PBEsol": [0.6, 0.6], "LDA": [0.59, 0.59]}}, "soft_mode_along_a_b_c_per_cm": {"r²SCAN+rVV10": [310, 310, 367], "PBEsol": [299, 299, 362], "LDA": [302, 302, 371]}, "its_share_of_the_ions'_permittivity": {"r²SCAN+rVV10": [0.16, 0.16, 0.5], "PBEsol": [0.16, 0.16, 0.54], "LDA": [0.17, 0.17, 0.55]}, "the_cell's_lowest_and_highest_optical_vibration_per_cm": {"PBEsol": [64, 896]}, "gap_eV": {"r²SCAN+rVV10": 4.46, "PBEsol": 3.9, "LDA": 3.9, "HSE06": 5.57, "dielectric-dependent hybrid": 6.28}, "dielectric-dependent_hybrid's_share_of_exact_exchange": 0.244, "space_group": {"r²SCAN+rVV10": "P2/c", "PBEsol": "P2/c", "LDA": "P2/c"}, "a_b_c_A": {"r²SCAN+rVV10": [3.763, 3.763, 9.574], "PBEsol": [3.771, 3.771, 9.64], "LDA": [3.745, 3.745, 9.572]}, "angles_deg": {"r²SCAN+rVV10": [90.2, 90.2, 90.1], "PBEsol": [90.1, 90.1, 90.0], "LDA": [90.1, 90.1, 90.0]}, "volume_per_formula_unit_A3": {"r²SCAN+rVV10": 33.9, "PBEsol": 34.28, "LDA": 33.56}, "what_explains_them_in_r²SCAN+rVV10": {"by_element": {"Al": {"mean_bond_A": 1.911, "shortest_bond_A": 1.863, "coordination": 5.9, "largest_shift_A": 0.04, "mean_PBEsol_born_charge_along_a_b_c_e": [3.74, 3.74, 3.32]}, "Ta": {"mean_bond_A": 1.969, "shortest_bond_A": 1.905, "coordination": 5.9, "largest_shift_A": 0.1, "mean_PBEsol_born_charge_along_a_b_c_e": [5.47, 5.47, 5.81]}, "O": {"largest_shift_A": 0.05, "mean_PBEsol_born_charge_along_a_b_c_e": [-2.3, -2.3, -2.28]}}, "framework's_bonds": {"ideal": 48, "lost": 0, "new": 0}, "valence_edge": {"over_the_mean_potential_at_the_oxygen_cores_eV": 122.15, "elements'_shares": {"O": 0.98}}, "conduction_edge": {"over_the_mean_potential_at_the_oxygen_cores_eV": 126.61, "elements'_shares": {"Ta": 0.85, "O": 0.09, "Al": 0.07}}}, "changes": {"from": "anatase TiO₂, stress-free", "1000 over the mean static permittivity": {"r²SCAN+rVV10": 54.9, "PBEsol": 54.4, "LDA": 54.0, "methods_agree_on_the_sign": "yes"}, "the permittivity between fields of ±1 MV/cm along the most polarisable axis": {"r²SCAN+rVV10": -42.8, "PBEsol": -47.9, "LDA": -38.7, "methods_agree_on_the_sign": "yes"}, "the gap, in eV": {"r²SCAN+rVV10": 1.91, "PBEsol": 1.76, "LDA": 1.79, "HSE06": 1.88, "dielectric-dependent hybrid": 2.78, "methods_agree_on_the_sign": "yes"}}, "a_further_search": "A search three times as long as the first, from another seed, ended no more than 0.5 meV per formula unit lower in PBEsol.", "r²SCAN+rVV10_structure": {"cell_A": [[3.761, 3.761, -0.01], [3.765, -3.765, 0.0], [0.012, 0.012, -9.574]], "fractional_positions": {"Al": "0.0000 0.4926 0.5000; 0.2500 0.2574 0.2500; 0.7500 0.2574 0.7500; 0.5000 0.4926 0.0000", "Ta": "0.5000 0.0180 0.5000; 0.0000 0.0180 0.0000; 0.2500 0.7320 0.7500; 0.7500 0.7320 0.2500", "O": "0.0048 0.4943 0.2948; 0.9952 0.4943 0.7052; 0.9981 0.0056 0.7902; 0.4981 0.0056 0.2902; 0.2548 0.2557 0.0448; 0.2452 0.2557 0.4552; 0.5019 0.0056 0.7098; 0.0019 0.0056 0.2098; 0.2481 0.7444 0.5402; 0.2519 0.7444 0.9598; 0.5048 0.4943 0.7948; 0.7548 0.2557 0.5448; 0.7481 0.7444 0.0402; 0.7519 0.7444 0.4598; 0.7452 0.2557 0.9552; 0.4952 0.4943 0.2052"}}, "run_times": ["a search with the learned potential PET-MAD, 2 runs (24 atoms): 107 to 162 s each on 16 vCPUs (AMD EPYC).", "a search with the learned potential PET-MAD (24 atoms): 214 s on 32 vCPUs (AMD EPYC).", "PBEsol relaxation in VASP, 5 runs (24 atoms): 67 to 224 s each on 16 vCPUs (AMD EPYC).", "PBEsol forces on displaced atoms in VASP (24 atoms): 1,073 s on 16 vCPUs (AMD EPYC).", "r²SCAN+rVV10 relaxation in VASP (24 atoms): 1,019 s on 16 vCPUs (AMD EPYC).", "PBEsol permittivity and Born charges by perturbation theory in VASP, 2 runs (24 atoms): 370 to 397 s each on 16 vCPUs (AMD EPYC).", "r²SCAN+rVV10 forces on displaced atoms in VASP, 2 runs (24 atoms): 421 to 562 s each on 16 vCPUs (AMD EPYC).", "r²SCAN+rVV10 relaxation under constant forces in VASP (24 atoms): 375 s on 16 vCPUs (AMD EPYC).", "r²SCAN+rVV10 levels on a fine mesh in VASP (24 atoms): 449 s on 16 vCPUs (AMD EPYC).", "PBEsol relaxation under constant forces in VASP (24 atoms): 96 s on 16 vCPUs (Intel Xeon).", "PBEsol levels on a fine mesh in VASP, 2 runs (24 atoms): 159 to 165 s each on 16 vCPUs (AMD EPYC, Intel Xeon).", "LDA relaxation in VASP (24 atoms): 268 s on 16 vCPUs (Intel Xeon).", "LDA forces on displaced atoms in VASP (24 atoms): 289 s on 16 vCPUs (AMD EPYC).", "LDA permittivity and Born charges by perturbation theory in VASP (24 atoms): 418 s on 16 vCPUs (AMD EPYC).", "LDA relaxation under constant forces in VASP (24 atoms): 81 s on 16 vCPUs (AMD EPYC).", "LDA levels on a fine mesh in VASP (24 atoms): 182 s on 16 vCPUs (AMD EPYC).", "HSE06 single point in VASP (24 atoms): 1,123 s on 32 vCPUs (AMD EPYC).", "dielectric-dependent hybrid single point in VASP (24 atoms): 1,460 s on 32 vCPUs (AMD EPYC)."]}